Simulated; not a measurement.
{"formula": "PuRu3C", "space_group": "Pm-3m", "property": "magnetic ground state among collinear orders", "method": {"name": "r²SCAN", "program": "dft", "known_error": "On compounds of Ce, Yb and the actinides in our tests, it told rightly whether a magnet has a net moment or is an antiferromagnet in 29 of 41, and gave moments to 30 of 43 that have no magnetic order."}, "notes": ["The moments are spins alone, and a site's is that within a sphere whose radius is about 0.4 of its atom's shortest bond.", "The values with spin–orbit coupling rest on a further run, with no atom moved and the spins started along c. All the others leave it out. A small change in an actinide's spin doesn't show that the coupling matters little.", "A partly filled 5f shell has several states in r²SCAN, and a calculation can end in one that is up to 0.1 eV per atom above the lowest, with another gap and another ranking of the magnetic orders. In our tests, r²SCAN's volumes for metals with moments on plutonium ran from 6% too small to 10% too large.", "The moments on plutonium are the spins alone, without the orbital moment, which opposes the spin and is usually as large or larger. The real moments on plutonium, and their order, may be quite different, and in many such metals they vanish. With five 5f electrons plutonium's real moment is about 1 μB at most, and with six it is zero, so a larger spin here doesn't mean a larger real moment.", "DFT can miss strong correlation in the 5f bands of plutonium, so the real states at the Fermi level may be quite different.", "r²SCAN can give a metal moments that are too large, or that the real one lacks, and can choose the wrong order."], "caution": "Some of these results are doubtful; see the notes after them.", "structure": {"cell": {"a": 4.147}, "sites": [["Pu", "1a", 0, 0, 0], ["Ru", "3c", 0, 0.5, 0.5], ["C", "1b", 0.5, 0.5, 0.5]], "relaxed_in": "r²SCAN", "starting_structure": "a calculated one from the Materials Project"}, "values": {"magnetic_order": "antiferromagnetic", "kind_of_order_is_decided_in_this_method": false, "net_moment_μB_per_formula_unit": 0.0, "site_moments_μB": {"Pu": [4.21, -4.21]}, "with_spin_orbit": {"sizes_of_spin_moments_μB": {"Pu": 3.89}}, "without_it_on_the_same_k_points": {"sizes_of_spin_moments_μB": {"Pu": 4.2}}, "list_of_orders": [{"order": "the ground state's order (spins opposed in 2/3 of the Pu–Pu pairs at 4.15 Å)", "energy_meV_per_magnetic_atom": -3.4}, {"order": "spins opposed in 1/3 of the Pu–Pu pairs at 4.15 Å", "energy_meV_per_magnetic_atom": -2.9}, {"order": "parallel spins", "energy_meV_per_magnetic_atom": 0}, {"order": "spins opposed in all of the Pu–Pu pairs at 4.15 Å", "energy_meV_per_magnetic_atom": 0.9}]}, "ground_state": {"method": "r²SCAN", "program": "dft", "energy_above_hull_meV_per_atom": 0}, "notes_on_the_results": {"notes": ["By their coarse meshes of k-points, the list's energies can be several meV off.", "The magnetic order is undecided, since the lowest states are too close to rank with confidence. One of them has a net moment of 4.0 μB per formula unit, and the values are for another. Spins are opposed in 2/3 of the Pu–Pu pairs at 4.15 Å and in 2/3 at 5.87 Å. The spins form alternating (110) layers, 2.9 Å apart.", "This is the lowest state found from four collinear starts. The list's distances and energies, per Pu, are from rougher runs with fewer k-points, on the structure relaxed from parallel spins. With the two compared states relaxed and with the full k-points, this state lies 3.5 meV per Pu below parallel spins."]}}